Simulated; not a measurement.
{"material": "amorphous SiO₂/largely crystalline HfO₂ with an oxide layer of 75% Ti and 25% Ge", "family": "dipole layers between amorphous silica and largely crystalline hafnia", "design": {"dopant": "Ti", "codopant": "Ge", "share": 25}, "added_cations_1e14_per_cm2": {"Ge": 1.81, "Ti": 5.44}, "method": "Learned potentials made this structure. NEP89 quenched the two films, and PET-MAD relaxed them, and then, with every mass set to 25 u, melted the middle of the stack at 5000 K, held it at 3200 K for 4.5 ps, cooled it to 1400 K in 9 ps and then to 100 K, and relaxed it. r²SCAN in our DFT code at 500 eV (PAW, Γ point, dipole correction) then relaxed it for up to 12 steps, towards 0.12 eV/Å. Atoms tagged 0 stayed where the potentials put them, and those tagged 2 moved as one body. The undoped stacks' and crystalline oxides' values were calculated beforehand in our DFT code, with the same PAW files. A threshold shift is the vacuum step of a blank, which is the same stack with a layer of HfO₂, less this stack's.", "check_against_measurements": {"summary": "This method missed its check against measured shifts twice. At first, against the stack with no layer, only three of La, Al, Y, Mg and Sc had the right sign, where four were asked. The blank was brought in after that, and Ti, Ta, Sr and three lanthanides were tried, the last with Y standing in for them in the melt. Differences between layers were then 0.32 V off (root mean square), where 0.25 was allowed and predicting no change gives 0.44. Against the blank, ten of the 11 shifts were too negative, and two of the three measured as positive weren't reproduced. The most negative shift was about twice the largest reported for it, and for the four new elements with negative measured shifts, differences were no better than predicting none. So the check supports a large change's direction, and not its size. Most measured doses are unknown, and two values are inferred from abstracts. The other elements, and the gap, thickness and energy, are unchecked.", "properties": {"threshold shift": {"bar": "missed, with differences between layers 0.32 V off, where 0.25 was allowed and predicting no change gives 0.44, and two of three measured positive shifts not reproduced", "least_change_taken_as_resolved": "0.75 V"}}}, "limits": "There is no silicon channel, gate metal or fixed charge, and the layer was put at the interface by hand. The potentials have no explicit long-range electrostatics. PET-MAD's energies favour large dipoles more than r²SCAN's do, so it probably exaggerates differences between layers. The slab's free faces can set its gap. The melt's height is fixed by an assumed volume for each oxide, which the added thickness mostly repeats.", "zero_of_the_shifts": "The blank only adds HfO₂ to HfO₂, which should shift nothing, yet its vacuum step lies 0.26 ± 0.05 V from that of the stack with no layer, for an unknown cause. So the zero of these shifts is unsure by about that much, and those from the blank were mostly more negative than the measured ones. This layer's mean shift is negative from the blank and positive from the stack with no layer, so the calculation doesn't show which way it moves a threshold.", "cells": 124, "threshold_shift_V": {"mean": -0.078, "standard_error": 0.054}, "added_thickness_angstrom": {"mean": 2.517, "standard_error": 0.025}, "slab_gap_r2SCAN_plus_HSE06_opening_eV": {"mean": 4.335, "standard_error": 0.037}, "energy_per_cation_from_crystalline_oxide_eV": {"mean": 0.253, "standard_error": 0.033}, "single_cells_shifts_V": [0.6, 0.46, -0.49, -0.57, -1.03, -0.19, -0.23, -0.19, -1.54, 0.35, 0.22, -0.29, -0.8, 0.16, 0.93, 0.5, -0.64, -0.4, 0.73, 0.56, 0.22, -0.92, 0.06, 0.04, -1.17, 0.83, 0.27, -0.87, -0.65, -0.21, 0.23, -0.5, -0.89, 0.19, 0.17, -0.26, -0.7, 0.12, 0.24, 0.09, 0.37, -0.79, 0.11, -0.01, 0.06, 0.57, -0.74, 0.34, 0.28, -0.41, 0.14, 0.7, 0.65, 0.3, -1.12, -0.79, -0.06, 0.72, -0.66, 0.2, -0.16, -1.07, -0.17, -0.32, 0.6, 0.16, 0.78, 0.78, 0.17, 0.56, 0.16, -1.48, -0.38, -0.74, -0.55, 0.04, -0.06, -0.33, -0.22, 1.26, -0.35, -0.53, -0.89, -0.31, -0.07, -0.91, 0.1, 0.4, 0.4, 0.57, 0.26, 0.37, 0.12, 0.3, 0.16, 0.23, -0.83, -0.83, -0.27, 0.17, 0.25, 0.31, 0.1, 0.55, 0.0, 0.61, -0.96, -1.04, -0.14, 0.45, 0.83, 0.06, -0.04, -1.88, -0.3, -0.04, -0.54, 0.48, 1.26, 0.04, -0.56, -0.34, -0.93, 0.83], "report": "Means over 124 cells, each ± its standard error. Learned potentials melted, quenched and relaxed them, and r²SCAN relaxed their middles further.\nLeft out: 4 because the gap was under 0.2 eV.\nThreshold shift from the blank: −0.08 ± 0.05 V. Single cells scatter by 0.60 V, with quartiles of −0.51, +0.04 and +0.30 V.\nThat is a dipole of −0.03 ± 0.02 D for each added cation, counted positive where the hafnia's side is positive.\nFrom the stack with no layer, the shift would be +0.19 ± 0.07 V. The check against measurements didn't settle which zero is better. The two zeros give opposite signs here.\nFormal ionic charges on the same atoms, with no electronic screening, would give −0.38 ± 0.30 V from the blank.\nIn 4 of the cells, HSE06 at fixed atoms moves the shift by +0.00 ± 0.01 V. That isn't included.\nNo measured shift was compared for Ge.\nMeasured with Ti alone, in other stacks: about +0.25 V for 1 nm of its oxide (Maeng et al., Applied Physics Letters 96, 082905, 2010).\nGe: effective coordination number 4.1, with Ge–O bonds of 1.77 Å. Of its oxygens, 31% also bind Si and 49% Hf. Its depths have a standard deviation of 2.1 Å.\nTi: effective coordination number 4.3, with Ti–O bonds of 1.87 Å. Of its oxygens, 32% also bind Si and 55% Hf. Its depths have a standard deviation of 1.8 Å.\nAgainst the stack with no layer, Si–O–Si bridges change by −1.9 ± 0.2 a cell, and oxygens on just one Si by +4.0 ± 0.4. Against the blank, whose HfO₂ itself opens about two bridges, they change by +0.1 ± 0.2 and −0.1 ± 0.4.\nCells with an O–O bond: 1.\nThickness added to the stack with no layer: +2.52 ± 0.02 Å. The melt was held 2.41 Å taller, by an assumed 33.1 Å³ for each added cation with its oxygen, so this thickness mostly repeats an input.\nGap of the whole slab: 4.34 ± 0.04 eV, against 5.09 in the blank. It is r²SCAN's mean of 3.03 eV, plus the 1.31 eV that HSE06 adds in 4 of the cells.\nIn r²SCAN the highest filled state lies 95% on O, with 42% in the two unmelted outer layers. In r²SCAN the lowest empty state lies 76% on Ti, 20% on O, with 0% in the two unmelted outer layers. A state's shares are as our DFT code divides it among the atoms, and another division would give other shares.\nEnergy to take in a cation from GeO₂ (space group 136, relaxed in r²SCAN in VASP) and TiO₂ (space group 136, relaxed in r²SCAN in VASP): +0.25 ± 0.03 eV. It includes what the fast quench leaves in the glass.\nr²SCAN's root mean square force on the melted atoms was 0.16 eV/Å before it relaxed them. The largest force left in a cell has a median of 0.10 eV/Å, and is at most 1.32.", "run_times": ["melt and quench of 2 cells with the learned potential PET-MAD, 64 runs (168 atoms): 2,078 to 5,121 s each on 4 vCPUs (AMD EPYC, Intel Xeon).", "r²SCAN relaxation in our DFT code, 128 runs (168 atoms): 101 to 669 s each on 16 vCPUs (AMD EPYC, Intel Xeon).", "HSE06 single point in our DFT code, 4 runs (168 atoms): 376 to 597 s each on 16 vCPUs (AMD EPYC)."]}